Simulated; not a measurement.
{"formula": "FePt9Al2", "space_group": "P4/mmm", "property": "relaxed structure and formation energy", "method": {"name": "r²SCAN", "program": "our DFT code", "known_error": "On magnetic metals in our tests, it missed measured formation enthalpies by 0.08 eV per atom and volumes by 2% on average. Its competing phases and elements may have used any of our builds. Put on one zero, their energies agreed within 0.13 meV per atom in nine of ten, but about one magnetic run in fifty ended in another state."}, "notes": ["A learned potential took the relaxation's first steps, and DFT finished it. No distortion of lower symmetry was looked for, except any that an order of spins or orbitals brings, so the crystal may be unstable against one.", "The values with spin–orbit coupling rest on a further run, with no atom moved and the spins started along c. All the others leave it out. In our tests on six compounds, our DFT code and VASP differed by 0.01 eV per atom on average in the coupling's effect on the formation energy.", "The hull is built from a list of measured and predicted phases of these elements, in the same method. Most of those were relaxed by a learned potential and then loosely by DFT, which in a few left the potential's cell as it was.", "In our tests the cohesive energies of 22 transition metals missed by 0.4 eV per atom on average, and a compound carries its elements' errors in proportion.", "The states at the Fermi level are averaged over about 0.1 eV.", "A label such as Pt1 counts that element's sites, in the structure's order.", "The formation energy is relative to ferromagnetic bcc Fe, fcc Pt and fcc Al.", "Our list of phases has no other structure of this formula, so none was compared.", "r²SCAN puts the magnetic metals Cr, Fe and Co too low in energy beside many of their compounds, so one that has been made can seem unstable, most of all where that element is among its competing phases. In our tests, the formation energies of CoSb, Co₂P, Zr₂Co, HfCo₂, FeGe, FeSi and Cr₃Si lay about 0.1 to 0.2 eV per atom above measured ones, but those of Pt's alloys with Cr or Fe (CrPt₃, FePt, FePt₃ and Fe₃Pt) lay about as far below.", "r²SCAN can give a metal moments that are too large, or that the real one lacks, and can choose the wrong order."], "values": {"formation_energy_eV_per_atom": -0.58, "energy_above_hull_meV_per_atom": 10, "cohesive_energy_eV_per_atom": 5.83, "band_gap_eV": 0.0, "states_at_fermi_level_per_eV_per_atom": 0.67, "unenhanced_sommerfeld_coefficient_mJ_per_K2_per_mol_of_atoms": 1.58, "density_g_per_cm3": 17.57, "volume_Å3_per_atom": 14.7, "magnetic_order": "antiferromagnetic", "kind_of_order_is_decided_in_this_method": true, "net_moment_μB_per_formula_unit": 0.0, "formation_energy_with_spin_orbit_eV_per_atom": -0.556, "band_gap_with_spin_orbit_eV": 0.0, "states_at_fermi_level_with_spin_orbit_per_eV_per_atom": 0.66, "dimensions_of_bonding": 3, "is_polar": false, "nearest_neighbours_Å": {"Fe–Pt": 2.75, "Pt–Al": 2.75, "Pt–Pt": 2.75}, "neighbours": {"Fe": "12 Pt at 2.75 Å [cuboctahedron]", "Pt1": "4 Fe at 2.75 Å and 8 Pt at 2.75 Å [cuboctahedron]", "Pt2": "8 Pt at 2.75 Å and 4 Al at 2.75 Å [cuboctahedron]", "Pt3": "8 Pt at 2.75 Å and 4 Al at 2.75 Å [cuboctahedron]", "Pt4": "8 Pt at 2.75 Å, 2 Fe at 2.75 Å and 2 Al at 2.75 Å [cuboctahedron]", "Al": "12 Pt at 2.75 Å [cuboctahedron]"}, "shortest_distances_of_other_pairs_Å": {"Fe–Fe": 3.89, "Al–Al": 3.89, "Fe–Al": 3.89}, "lowest_mixture_of_other_formulas": [{"formula": "Pt3Al", "space_group": "P4/mbm", "share_of_atoms": 0.667, "formation_energy_eV_per_atom": -0.736, "structure_is_from": "the Materials Project"}, {"formula": "FePt3", "space_group": "Pm-3m", "share_of_atoms": 0.333, "formation_energy_eV_per_atom": -0.297, "structure_is_from": "the Materials Project"}], "energy_above_that_mixture_meV_per_atom": 10}, "structure": {"cell": {"a": 3.886, "c": 11.677}, "sites": [["Fe", "1a", 0, 0, 0], ["Pt", "1c", 0.5, 0.5, 0], ["Pt", "2e", 0, 0.5, 0.5], ["Pt", "2h", 0.5, 0.5, 0.3337], ["Pt", "4i", 0, 0.5, 0.1667], ["Al", "2g", 0, 0, 0.3334]], "relaxed_in": "r²SCAN", "before_relaxation": {"source": "a calculated one from the Alexandria database", "space_group": "P4/mmm", "cell": {"a": 3.923, "c": 11.747}, "sites": [["Fe", "1a", 0, 0, 0], ["Pt", "1c", 0.5, 0.5, 0], ["Pt", "2e", 0, 0.5, 0.5], ["Pt", "2h", 0.5, 0.5, 0.3333], ["Pt", "4i", 0, 0.5, 0.1657], ["Al", "2g", 0, 0, 0.3333]]}}, "notes_on_the_results": {"notes": ["The relaxed crystal is itself among the listed phases, one from Alexandria."]}, "run_times": {"relaxation_and_ground_state": ["The learned potential PET-OMat, first guess at the structure, which DFT may not use (12 atoms): 12 s on 4 vCPUs (Intel Xeon).", "Our DFT code, r²SCAN single point, 4 runs (12 atoms): from 12 s (50 k-points, spin-polarised) to 21 s (256 k-points, spin-polarised, light settings) on 4 vCPUs (AMD EPYC), summing to 67 s.", "Our DFT code, r²SCAN single point, 8 runs (spin-polarised): from 11 s (12 atoms, 486 k-points) to 42 s (24 atoms, 320 k-points) on 16 vCPUs (AMD EPYC), summing to 2.6 min.", "Our DFT code, r²SCAN relaxation, 2 runs (spin-polarised): 17 s (12 atoms, 200 k-points, 5 steps) and 44 s (24 atoms, 120 k-points, 4 steps) on 16 vCPUs (AMD EPYC).", "Our DFT code, r²SCAN single point with band energies (24 atoms, 320 k-points, bands at 113 k-points, spin-polarised): 72 s on 16 vCPUs (AMD EPYC).", "Our DFT code, r²SCAN single point with density of states (24 atoms, 60 k-points, 480-point k-mesh for the density of states, spin-polarised): 40 s on 16 vCPUs (AMD EPYC).", "Our DFT code, r²SCAN+SOC single point with density of states (24 atoms, 60 k-points, 480-point k-mesh for the density of states): 2.5 min on 16 vCPUs (AMD EPYC).", "Together these used 2.2 vCPU-hours."]}}